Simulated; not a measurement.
{"formula": "ZnMnAlS4", "space_group": "Imma", "property": "phonon spectrum", "method": {"name": "harmonic phonons by finite displacements in r²SCAN", "program": "The DFT code for the forces and phonopy 4.13 for the interpolation, with our own scripts for the force constants and sums", "known_error": "In our tests on crystals that r²SCAN makes magnetic metals, the highest optical frequency at Γ, without any longitudinal shift, was typically 4% from the measured one and at worst 19% (12 crystals), but it gave a stable ferromagnet (hcp Co) a large imaginary mode in two programs."}, "notes": ["The force constants are from frozen waves at 5 distinct wavevectors, on a superlattice that is at least 14 Å across.", "The electrons are smeared by 0.15 eV, which weakens any anomaly that comes from the Fermi surface.", "The sums over the modes are given whether or not the crystal survives to each temperature, and leave out anharmonicity, thermal expansion, the electrons' part and the spins' part.", "The k-points can move a metal's low modes far: in our tests a denser mesh raised one by half in one metal, and made a large imaginary one real in another.", "An instability that the Fermi surface causes between the calculated wavevectors could be missed, as could a weak one to a uniform strain.", "The Debye temperature is that of a Debye spectrum with the same mean frequency, and can lie far from the usual one, which rests on the sound waves.", "The dispersion's lines are in the reciprocal axes of the conventional cell, and run from Γ up to the wave that doubles the primitive cell. A point with * is interpolated, which is least sure for the lowest branches, and can make a real mode imaginary.", "Wavevectors q are in the reciprocal axes of the conventional cell.", "The remaining notes are on the crystal's structure and ground state.", "Without a U, r²SCAN can turn an insulating sulfide or selenide with moments into a metal, as r²SCAN did GaV₄S₈ in our tests, though most such metals had no gap in HSE06 either.", "r²SCAN can give a metal moments that are too large, or that the real one lacks, and can choose the wrong order."], "structure": {"cell": {"a": 7.153, "b": 7.178, "c": 9.914}, "sites": [["Zn", "4e", 0, 0.25, 0.626], ["Mn", "4c", 0.25, 0.25, 0.25], ["Al", "4a", 0, 0, 0], ["S", "8h", 0, 0.0151, 0.2407], ["S", "8i", 0.2291, 0.25, 0.0068]], "relaxed_in": "r²SCAN", "starting_structure": "a calculated one from the Alexandria database"}, "values": {"has_imaginary_modes": false, "highest_frequency_cm-1": 412, "optical_frequencies_at_gamma_cm-1": [108, 111, 111, 113, 121, 123, 123, 127, 127, 144, 154, 169, 176, 182, 204, 206, 240, 250, 254, 254, 255, 264, 264, 269, 294, 297, 297, 305, 309, 314, 318, 328, 333, 340, 373, 379, 381, 387, 408], "frequencies_at_zone_boundary_cm-1": {"q = (1/2, 0, 1/2)": [61, 66, 82, 84, 115, 116, 117, 127, 132, 146, 166, 167, 170, 176, 179, 182, 195, 207, 212, 216, 237, 238, 241, 243, 245, 260, 280, 282, 290, 296, 302, 310, 311, 321, 329, 331, 340, 353, 376, 378, 381, 412], "q = (0, 1/2, 1/2)": [65, 72, 72, 87, 110, 116, 117, 123, 137, 144, 152, 157, 181, 188, 195, 200, 210, 210, 215, 231, 231, 253, 253, 255, 258, 262, 264, 272, 283, 294, 303, 306, 309, 324, 331, 337, 348, 351, 353, 381, 395, 404], "q = (1/2, 1/2, 0)": [91, 91, 98, 98, 118, 118, 124, 124, 142, 142, 157, 157, 158, 158, 180, 180, 190, 190, 219, 219, 239, 239, 243, 243, 254, 254, 268, 268, 301, 301, 304, 304, 318, 318, 340, 340, 355, 355, 365, 365, 387, 387], "q = (0, 0, 1)": [93, 94, 95, 96, 119, 123, 124, 127, 131, 135, 140, 151, 160, 166, 174, 185, 191, 201, 206, 229, 231, 243, 247, 248, 249, 265, 268, 275, 278, 289, 299, 308, 314, 321, 332, 334, 355, 361, 368, 375, 377, 387]}, "dispersion_cm-1": {"(ζ, 0, 0)": {"ζ = 0": [0, 0, 0, 108, 111, 111, 113, 121, 123, 123, 127, 127, 144, 154, 169, 176, 182, 204, 206, 240, 250, 254, 254, 255, 264, 264, 269, 294, 297, 297, 305, 309, 314, 318, 328, 333, 340, 373, 379, 381, 387, 408], "ζ = 1/2*": [47, 82, 93, 101, 106, 115, 117, 124, 124, 131, 146, 156, 159, 183, 186, 196, 197, 199, 209, 211, 212, 234, 236, 239, 243, 272, 278, 282, 282, 302, 302, 307, 307, 320, 332, 334, 335, 364, 373, 374, 393, 400], "ζ = 1": [93, 94, 95, 96, 119, 123, 124, 127, 131, 135, 140, 151, 160, 166, 174, 185, 191, 201, 206, 229, 231, 243, 247, 248, 249, 265, 268, 275, 278, 289, 299, 308, 314, 321, 332, 334, 355, 361, 368, 375, 377, 387]}, "(0, ζ, 0)": {"ζ = 0": [0, 0, 0, 108, 111, 111, 113, 121, 123, 123, 127, 127, 144, 154, 169, 176, 182, 204, 206, 240, 250, 254, 254, 255, 264, 264, 269, 294, 297, 297, 305, 309, 314, 318, 328, 333, 340, 373, 379, 381, 387, 408], "ζ = 1/2*": [46, 85, 93, 94, 104, 113, 118, 120, 124, 129, 143, 159, 173, 185, 188, 198, 199, 215, 219, 220, 229, 234, 252, 252, 253, 263, 265, 288, 289, 293, 293, 307, 312, 326, 328, 329, 344, 361, 366, 382, 389, 395], "ζ = 1": [93, 94, 95, 96, 119, 123, 124, 127, 131, 135, 140, 151, 160, 166, 174, 185, 191, 201, 206, 229, 231, 243, 247, 248, 249, 265, 268, 275, 278, 289, 299, 308, 314, 321, 332, 334, 355, 361, 368, 375, 377, 387]}, "(0, 0, ζ)": {"ζ = 0": [0, 0, 0, 108, 111, 111, 113, 121, 123, 123, 127, 127, 144, 154, 169, 176, 182, 204, 206, 240, 250, 254, 254, 255, 264, 264, 269, 294, 297, 297, 305, 309, 314, 318, 328, 333, 340, 373, 379, 381, 387, 408], "ζ = 1/2*": [57, 60, 90, 105, 108, 115, 119, 122, 123, 129, 143, 146, 146, 175, 180, 198, 200, 206, 212, 228, 235, 242, 250, 265, 265, 267, 269, 277, 288, 294, 307, 312, 314, 323, 328, 331, 335, 368, 372, 378, 390, 401], "ζ = 1": [93, 94, 95, 96, 119, 123, 124, 127, 131, 135, 140, 151, 160, 166, 174, 185, 191, 201, 206, 229, 231, 243, 247, 248, 249, 265, 268, 275, 278, 289, 299, 308, 314, 321, 332, 334, 355, 361, 368, 375, 377, 387]}}, "density_of_states": {"bin_width_cm-1": 25, "percent_of_modes": [0, 1, 2, 5, 11, 6, 6, 8, 7, 9, 8, 7, 9, 7, 5, 6, 1]}, "mean_frequency_cm-1": 231, "mean_frequency_by_element_cm-1": {"Zn": 146, "Mn": 195, "Al": 269, "S": 251}, "debye_temperature_of_the_mean_frequency_K": 442, "widest_gap_cm-1": 0, "zero_point_energy_meV_per_atom": 42.9, "vibrational_free_energy_meV_per_atom": {"50 K": 43, "100 K": 41, "200 K": 28, "298 K": 5, "600 K": -106, "1000 K": -310}, "vibrational_entropy_J_per_K_mol_atoms": {"50 K": 1.7, "100 K": 6.9, "200 K": 17.9, "298 K": 26.3, "600 K": 42.6, "1000 K": 55.2}, "isochoric_heat_capacity_J_per_K_mol_atoms": {"50 K": 4.0, "100 K": 11.6, "200 K": 19.6, "298 K": 22.2, "600 K": 24.2, "1000 K": 24.7}, "isochoric_specific_heat_at_298_K_J_per_g_K": 0.565, "mean_on_site_force_constant_N_per_m": {"Zn": 99, "Mn": 145, "Al": 129, "S": 133}, "rms_displacement_along_one_axis_at_298_K_Å": {"Zn": 0.097, "Mn": 0.088, "Al": 0.094, "S": 0.09}, "rms_displacement_along_one_axis_at_0_K_Å": {"Zn": 0.046, "Mn": 0.044, "Al": 0.053, "S": 0.05}, "rms_displacement_by_axis_at_298_K_Å": {"Zn": {"a": 0.102, "b": 0.094, "c": 0.095}, "Mn": {"a": 0.09, "b": 0.093, "c": 0.082}, "Al": {"a": 0.101, "b": 0.09, "c": 0.09}, "S": {"a": 0.096, "b": 0.088, "c": 0.086}}}, "ground_state": {"method": "r²SCAN", "program": "dft", "energy_above_hull_meV_per_atom": 23, "magnetic_order": "ferromagnetic"}, "notes_on_the_results": {"notes": ["The zone's boundary is listed only where a wave doubles the cell. The softest mode there has 46% of its kinetic energy on S, 21% on Zn, 20% on Mn and 13% on Al, and moves the atoms mostly along b. Mn moves furthest.", "The spectrum has no gap wider than 6 cm⁻¹.", "The forces are those of its calculated ferromagnetic order at 0 K."]}, "run_times": {"this_property": ["r²SCAN single point, 65 runs (spin-polarised): from 16 s (14 atoms, 6×6×6 k-mesh) to 2.0 min (28 atoms, 108 k-points) on 16 vCPUs, summing to 68 min.", "phonopy, phonon spectrum and thermal properties from given force constants (14 atoms): 2 s on 4 vCPUs (AMD EPYC).", "phonopy, phonon density of states from given force constants (14 atoms): 2 s on 4 vCPUs (AMD EPYC).", "phonopy, phonon dispersion from given force constants (14 atoms): 2 s on 4 vCPUs (AMD EPYC).", "Together these used 18 vCPU-hours."]}}